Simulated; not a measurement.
{"material": "amorphous SiO₂/largely crystalline HfO₂ with an oxide layer of 75% Al and 25% Zr", "family": "dipole layers between amorphous silica and largely crystalline hafnia", "design": {"dopant": "Al", "codopant": "Zr", "share": 25}, "added_cations_1e14_per_cm2": {"Al": 5.44, "Zr": 1.81}, "method": "Learned potentials made this structure. NEP89 quenched the two films, and PET-MAD relaxed them, and then, with every mass set to 25 u, melted the middle of the stack at 5000 K, held it at 3200 K for 4.5 ps, cooled it to 1400 K in 9 ps and then to 100 K, and relaxed it. r²SCAN at 500 eV (PAW, Γ point, dipole correction) then relaxed it for up to 12 steps, towards 0.12 eV/Å. Atoms tagged 0 stayed where the potentials put them, and those tagged 2 moved as one body. The undoped stacks' and crystalline oxides' values were calculated beforehand in the DFT code, with the same PAW files. A threshold shift is the vacuum step of a blank, which is the same stack with a layer of HfO₂, less this stack's.", "check_against_measurements": "This method missed its check: for six elements, differences between mean shifts were 0.32 V off, where 0.25 was allowed and predicting no change gives 0.44. That supports a large change's direction, and not its size. The other quantities are unchecked. Measured with Al alone, in other stacks: +40 mV for each 10¹⁴/cm² (Suarez-Segovia et al., IEEE Electron Device Letters), and +0.12 V for 0.56 nm of its oxide (Zheng et al., IEEE Transactions on Electron Devices, 2022). No measured shift was compared for Zr.", "limits": "There is no silicon channel, gate metal or fixed charge, and the layer was put at the interface by hand. The potentials have no explicit long-range electrostatics. PET-MAD's energies favour large dipoles more than r²SCAN's do, so it probably exaggerates differences between layers. The slab's free faces can set its gap. The melt's height is fixed by an assumed volume for each oxide, which the added thickness mostly repeats.", "note": "This is one small glass. Its step scatters from glass to glass by 0.6 to 1.2 V, depending on the layer, so only the mean of many is a prediction. A state's shares are as the DFT code divides it among the atoms, and another division would give other shares.", "zero_of_the_shifts": "The blank only adds HfO₂ to HfO₂, which should shift nothing, yet its vacuum step lies 0.26 ± 0.05 V from that of the stack with no layer, for an unknown cause. So the zero of these shifts is unsure by about that much, and those from the blank were mostly more negative than the measured ones.", "threshold_shift_of_all_cells_V": {"mean": 0.137, "standard_error": 0.077, "cells": 126, "mean_from_the_stack_with_no_layer": 0.397}, "r2SCAN": {"vacuum_step_hafnia_less_silica_eV": -2.119, "slab_gap_eV": 4.262, "highest_filled_state_shares": {"Si": 0.0, "O": 0.95, "Hf": 0.03, "Al": 0.01, "Zr": 0.01}, "lowest_empty_state_shares": {"Si": 0.0, "O": 0.4, "Hf": 0.6, "Al": 0.0, "Zr": 0.0}, "threshold_shift_V": 0.027, "largest_force_left_eV_per_angstrom": 0.108, "dopants": {"Al": {"effective_coordination_number": 4.07, "oxygen_bond_angstrom": 1.778, "share_of_its_oxygens_on_Si": 0.17, "share_of_its_oxygens_on_Hf": 0.61}, "Zr": {"effective_coordination_number": 4.9, "oxygen_bond_angstrom": 2.05, "share_of_its_oxygens_on_Si": 0.18, "share_of_its_oxygens_on_Hf": 0.55}}, "Si_O_Si_bridges": 43, "oxygens_on_one_Si": 10, "O_O_bonds": 0}, "structure_from_the_learned_potentials": {"cell_angstrom": [10.5, 10.5, 29.0], "elements": "Si O Si Si Si O O O O Si O O Si O O O O O Si O O Si O O Si Si O Si O Si O O O O Si O O Si O Si O O O Si Si O Si Si Si O Si O O O Si O O O O O O O O Si O O O O O Si O O O Hf Hf Hf Hf Hf Hf O Hf O Hf O O O O O Hf Hf O O O O Hf O O O Hf O O O O O Hf O O O O Hf Hf Hf Hf O O O O O O O O Hf O Hf O O O Hf O O O O Hf O O O O Hf O Hf O O Hf O O Al O O O Al Al O O O O O Al Al O Al O O Zr Zr O", "tags": "111101100011101111100011001001100010010001111001001111000110010000110111121221211111212122211222211112121211212212112211112112211122112222221222111111111111111111111", "positions_angstrom": [[8.284, 9.138, 11.932], [7.642, 0.094, 11.792], [5.898, 7.544, 11.794], [2.417, 7.533, 9.658], [8.864, 7.868, 6.555], [10.325, 2.591, 12.745], [1.714, 6.632, 10.776], [5.533, 2.681, 6.893], [7.373, 4.471, 6.253], [2.384, 2.802, 9.108], [2.445, 9.599, 12.862], [9.431, 3.909, 10.475], [4.899, 4.862, 11.94], [10.433, 10.126, 8.783], [4.534, 10.465, 11.096], [8.809, 1.351, 9.943], [8.704, 8.472, 10.505], [3.463, 1.869, 9.857], [7.802, 7.473, 9.586], [9.747, 3.645, 5.604], [7.304, 3.575, 8.697], [9.928, 2.061, 5.984], [5.153, 4.818, 10.342], [9.455, 9.031, 13.002], [4.35, 5.27, 9.012], [6.373, 3.944, 7.403], [2.719, 8.982, 10.274], [0.784, 9.171, 7.771], [3.167, 4.187, 8.893], [3.839, 5.083, 16.529], [0.768, 4.784, 12.205], [6.188, 0.344, 5.874], [8.029, 0.079, 7.719], [1.421, 7.861, 8.457], [0.191, 3.48, 11.412], [2.064, 2.247, 7.645], [4.922, 0.519, 8.226], [6.787, 3.03, 13.257], [10.311, 8.581, 6.634], [8.949, 4.845, 6.385], [3.718, 6.763, 9.092], [1.834, 6.884, 13.439], [7.083, 8.262, 12.63], [8.567, 4.5, 9.273], [4.755, 0.936, 9.807], [1.906, 10.106, 7.088], [2.13, 1.106, 6.511], [7.55, 1.452, 10.948], [5.07, 1.144, 6.726], [5.334, 5.141, 7.744], [3.477, 9.367, 11.652], [5.111, 0.118, 15.83], [6.174, 1.599, 10.145], [8.041, 5.911, 9.852], [7.746, 10.481, 6.113], [3.649, 1.097, 5.928], [9.071, 6.394, 5.88], [3.349, 5.115, 12.228], [5.343, 3.565, 12.765], [9.815, 1.931, 7.613], [0.899, 1.515, 5.513], [6.614, 1.668, 14.062], [9.45, 4.824, 7.942], [9.256, 0.728, 8.552], [8.181, 7.773, 8.04], [7.981, 8.925, 5.674], [5.879, 6.058, 12.42], [7.648, 2.722, 11.924], [8.751, 1.072, 5.396], [1.935, 5.891, 12.195], [6.285, 7.698, 10.196], [1.212, 2.923, 10.242], [1.533, 9.083, 19.376], [7.126, 9.148, 23.175], [7.219, 5.164, 15.886], [8.876, 6.564, 22.076], [5.373, 1.312, 22.073], [3.543, 4.953, 19.487], [5.374, 6.561, 22.077], [5.214, 5.021, 15.714], [7.149, 5.1, 19.348], [7.771, 0.432, 17.81], [8.434, 2.347, 18.054], [6.58, 6.163, 17.724], [1.873, 10.442, 23.544], [0.172, 5.548, 18.013], [0.129, 5.155, 21.596], [1.805, 6.322, 19.994], [0.125, 9.15, 23.175], [1.874, 6.562, 22.08], [0.121, 10.404, 21.591], [1.942, 1.084, 20.004], [3.798, 6.156, 17.835], [3.622, 10.399, 21.589], [0.125, 3.898, 23.177], [7.126, 2.425, 21.785], [1.872, 2.748, 23.601], [5.348, 6.364, 19.976], [5.24, 7.633, 18.353], [2.478, 9.006, 15.57], [8.579, 3.648, 19.751], [8.876, 7.999, 23.602], [9.361, 9.045, 19.457], [5.374, 10.44, 23.546], [7.439, 9.9, 19.46], [0.126, 7.68, 21.785], [8.863, 2.063, 15.996], [8.031, 4.286, 17.478], [8.872, 10.441, 23.55], [3.716, 10.405, 19.497], [8.876, 1.312, 22.075], [3.625, 9.148, 23.174], [0.194, 0.208, 19.438], [1.874, 8.002, 23.604], [7.602, 4.044, 14.239], [10.478, 2.456, 18.494], [7.126, 10.398, 21.59], [3.624, 7.674, 21.788], [5.326, 1.208, 19.854], [9.004, 6.269, 19.921], [5.379, 9.153, 19.705], [10.081, 3.036, 14.733], [0.124, 2.432, 21.782], [1.879, 2.313, 17.63], [3.641, 1.318, 18.017], [7.126, 7.675, 21.786], [8.872, 5.19, 23.547], [0.202, 7.445, 19.247], [3.594, 9.081, 17.809], [5.353, 3.9, 19.357], [5.375, 2.748, 23.599], [3.621, 5.147, 21.594], [10.495, 4.358, 19.595], [2.48, 5.481, 15.766], [7.122, 5.149, 21.592], [3.624, 2.425, 21.786], [5.372, 5.19, 23.549], [3.623, 3.897, 23.177], [8.876, 2.749, 23.603], [1.872, 1.314, 22.072], [6.356, 2.339, 17.256], [5.375, 7.999, 23.6], [7.125, 3.896, 23.175], [1.874, 5.191, 23.556], [8.814, 1.032, 19.946], [7.053, 8.242, 16.279], [7.092, 8.515, 18.006], [0.688, 7.852, 17.356], [4.43, 8.118, 12.101], [5.052, 2.385, 18.408], [8.989, 8.375, 14.545], [8.006, 7.018, 15.402], [1.198, 2.719, 15.823], [7.886, 9.52, 15.392], [3.601, 3.712, 17.423], [0.146, 7.965, 14.939], [1.81, 9.196, 17.326], [4.154, 9.247, 16.042], [5.317, 7.95, 16.176], [1.654, 8.522, 14.014], [1.101, 0.317, 17.519], [1.961, 3.712, 19.366], [0.663, 6.21, 16.021], [6.89, 0.869, 15.809], [9.885, 4.926, 15.264]]}, "structure_after_r2SCAN": {"cell_angstrom": [10.5, 10.5, 29.0], "elements": "Si O Si Si Si O O O O Si O O Si O O O O O Si O O Si O O Si Si O Si O Si O O O O Si O O Si O Si O O O Si Si O Si Si Si O Si O O O Si O O O O O O O O Si O O O O O Si O O O Hf Hf Hf Hf Hf Hf O Hf O Hf O O O O O Hf Hf O O O O Hf O O O Hf O O O O O Hf O O O O Hf Hf Hf Hf O O O O O O O O Hf O Hf O O O Hf O O O O Hf O O O O Hf O Hf O O Hf O O Al O O O Al Al O O O O O Al Al O Al O O Zr Zr O", "tags": "111101100011101111100011001001100010010001111001001111000110010000110111121221211111212122211222211112121211212212112211112112211122112222221222111111111111111111111", "positions_angstrom": [[8.353, 9.142, 11.873], [7.62, 0.056, 11.716], [5.968, 7.568, 11.812], [2.412, 7.512, 9.654], [8.864, 7.868, 6.555], [10.388, 2.478, 12.641], [1.723, 6.596, 10.778], [5.533, 2.681, 6.893], [7.373, 4.471, 6.253], [2.384, 2.802, 9.108], [2.492, 9.629, 12.797], [9.458, 3.958, 10.467], [4.962, 4.861, 11.922], [10.433, 10.126, 8.783], [4.581, 10.476, 11.059], [8.837, 1.362, 9.937], [8.75, 8.448, 10.462], [3.464, 1.875, 9.866], [7.807, 7.468, 9.574], [9.747, 3.645, 5.604], [7.304, 3.575, 8.697], [9.928, 2.061, 5.984], [5.186, 4.827, 10.324], [9.589, 9.095, 12.872], [4.35, 5.27, 9.012], [6.373, 3.944, 7.403], [2.783, 8.937, 10.275], [0.784, 9.171, 7.771], [3.167, 4.187, 8.893], [4.16, 5.009, 16.348], [0.815, 4.713, 12.233], [6.188, 0.344, 5.874], [8.029, 0.079, 7.719], [1.421, 7.861, 8.457], [0.202, 3.453, 11.369], [2.064, 2.247, 7.645], [4.922, 0.519, 8.226], [6.912, 3.037, 13.192], [10.311, 8.581, 6.634], [8.949, 4.845, 6.385], [3.718, 6.763, 9.092], [1.924, 6.807, 13.438], [7.203, 8.233, 12.624], [8.562, 4.505, 9.265], [4.768, 0.964, 9.787], [1.906, 10.106, 7.088], [2.13, 1.106, 6.511], [7.556, 1.437, 10.904], [5.07, 1.144, 6.726], [5.334, 5.141, 7.744], [3.55, 9.377, 11.621], [5.401, 0.0, 15.698], [6.183, 1.634, 10.114], [8.009, 5.904, 9.848], [7.746, 10.481, 6.113], [3.649, 1.097, 5.928], [9.071, 6.394, 5.88], [3.394, 5.051, 12.19], [5.456, 3.586, 12.751], [9.815, 1.931, 7.613], [0.899, 1.515, 5.513], [6.729, 1.661, 13.963], [9.45, 4.824, 7.942], [9.256, 0.728, 8.552], [8.181, 7.773, 8.04], [7.981, 8.925, 5.674], [5.902, 6.079, 12.417], [7.717, 2.719, 11.84], [8.751, 1.072, 5.396], [1.982, 5.821, 12.17], [6.307, 7.736, 10.209], [1.203, 2.914, 10.203], [1.866, 8.991, 19.168], [7.485, 9.049, 22.983], [7.551, 5.133, 15.758], [9.235, 6.465, 21.884], [5.733, 1.214, 21.882], [3.87, 4.864, 19.298], [5.733, 6.463, 21.886], [5.543, 4.947, 15.554], [7.492, 5.002, 19.17], [8.037, 0.372, 17.655], [8.757, 2.256, 17.887], [6.914, 6.089, 17.564], [2.232, 10.344, 23.353], [0.509, 5.446, 17.816], [0.488, 5.057, 21.405], [2.163, 6.236, 19.804], [0.484, 9.052, 22.984], [2.233, 6.464, 21.889], [0.48, 10.306, 21.4], [2.289, 0.989, 19.819], [4.143, 6.071, 17.662], [3.982, 10.301, 21.398], [0.484, 3.8, 22.986], [7.485, 2.326, 21.594], [2.231, 2.65, 23.41], [5.689, 6.283, 19.802], [5.574, 7.552, 18.198], [2.789, 8.872, 15.435], [8.923, 3.554, 19.583], [9.235, 7.901, 23.411], [9.71, 8.956, 19.255], [5.733, 10.342, 23.355], [7.788, 9.803, 19.278], [0.485, 7.582, 21.594], [9.145, 1.984, 15.835], [8.353, 4.203, 17.334], [9.232, 10.343, 23.359], [4.07, 10.333, 19.304], [9.235, 1.214, 21.884], [3.984, 9.05, 22.982], [0.542, 0.119, 19.239], [2.234, 7.904, 23.412], [7.843, 3.997, 14.117], [10.813, 2.36, 18.298], [7.486, 10.3, 21.398], [3.983, 7.576, 21.597], [5.663, 1.143, 19.667], [9.356, 6.176, 19.738], [5.723, 9.08, 19.541], [10.316, 3.001, 14.601], [0.483, 2.334, 21.591], [2.204, 2.236, 17.418], [3.975, 1.248, 17.836], [7.485, 7.576, 21.595], [9.231, 5.092, 23.356], [0.543, 7.339, 19.056], [3.934, 8.991, 17.648], [5.683, 3.823, 19.178], [5.734, 2.65, 23.408], [3.98, 5.049, 21.402], [10.835, 4.257, 19.393], [2.793, 5.406, 15.6], [7.481, 5.05, 21.4], [3.983, 2.327, 21.595], [5.732, 5.091, 23.358], [3.982, 3.798, 22.986], [9.235, 2.651, 23.412], [2.231, 1.216, 21.88], [6.671, 2.293, 17.083], [5.734, 7.901, 23.409], [7.484, 3.798, 22.984], [2.234, 5.093, 23.365], [9.171, 0.94, 19.76], [7.343, 8.19, 16.116], [7.423, 8.424, 17.84], [1.053, 7.734, 17.184], [4.521, 8.18, 12.161], [5.366, 2.324, 18.224], [9.234, 8.386, 14.407], [8.306, 6.991, 15.238], [1.465, 2.681, 15.645], [8.145, 9.499, 15.268], [3.928, 3.632, 17.239], [0.364, 8.032, 14.853], [2.148, 9.096, 17.188], [4.466, 9.117, 15.871], [5.631, 7.836, 16.012], [1.847, 8.497, 13.939], [1.451, 0.227, 17.328], [2.299, 3.618, 19.174], [0.974, 6.167, 15.797], [7.139, 0.827, 15.659], [10.117, 4.893, 15.167]]}, "run_times": ["melt and quench of 2 cells with the learned potential PET-MAD, 64 runs (165 atoms): 2,112 to 6,407 s each on 4 vCPUs (AMD EPYC, Intel Xeon).", "r²SCAN relaxation, 128 runs (165 atoms): 99 to 1,020 s each on 16 vCPUs (AMD EPYC, Intel Xeon).", "HSE06 single point, 3 runs (165 atoms): 383 to 416 s each on 16 vCPUs (AMD EPYC)."]}